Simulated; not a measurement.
{"formula": "Cd(NO3)(OH)·H2O", "space_group": "Pbca", "property": "orbital make-up of the electronic states", "method": {"name": "r²SCAN+rVV10, with Löwdin's projections of the states", "program": "our DFT code", "known_error": "In our tests on 61 crystals, our DFT code and VASP agreed within 0.05 eV on a centre and 1 point on a share nine times in ten, but another choice of orbitals often changes a share by 10 to 60% of itself, and typically moves a centre by 0.1 eV, or by 0.3 for an early metal's d and 0.7 for a metal's p."}, "notes": ["Our DFT code projects the states on free atoms' orbitals, made orthogonal by Löwdin's method, and our own script averages over energy, so counts and shares are approximate.", "A shell's centre is the mean energy of the middle 80% of its filled states, over all its element's atoms, and its marks are the means around their 10% and 90% points. Its count includes its share of the bonds, so a formally empty shell has one too.", "What a shell has below the lowest energy that is counted, as in the 2s bands of N, O and F, is left out, so its count can be short.", "In our tests against measurement (in arXiv:1505.05245 and arXiv:2007.11150), r²SCAN put the d states of Zn and Cd 1.6 to 3.2 eV too high.", "Energies are from the valence-band top, and states are counted down to −12 eV, or −17 for Cd 4d. A shell may have gaps between its marks, so its centre is a mean and needn't be a level. Weight in a distant band can pull a mark far out, and the centre too.", "The shares of the highest filled and the lowest empty state are means over any states that are degenerate with them. Those within 0.3 eV can differ, since a flatter band nearby can outweigh that state.", "The rest of the states lies in shells that aren't named, such as most elements' outer s, or in no orbital, as between the atoms. Most metals' empty p shells aren't projected on, so their neighbours' counts and shares take in part of that weight.", "The remaining notes are on the crystal's structure and ground state.", "The gap in r²SCAN+rVV10 is typically 20 to 30% too narrow, by our tests."], "caution": "The crystal's structure or ground state is in some doubt; see the notes after the results.", "structure": {"cell": {"a": 6.786, "b": 13.317, "c": 8.894}, "sites": [["Cd", "8c", 0.2198, 0.2247, 0.0149], ["N", "8c", 0.176, 0.0839, 0.2627], ["H", "8c", -0.0205, 0.6068, 0.9429], ["H", "8c", 0.0313, 0.6633, 0.7379], ["H", "8c", 0.0714, 0.5845, 0.6077], ["O", "8c", 0.0116, 0.6737, 0.9084], ["O", "8c", 0.0433, 0.6555, 0.6237], ["O", "8c", 0.1443, 0.0545, 0.1304], ["O", "8c", 0.1388, 0.0315, 0.3726], ["O", "8c", 0.2497, 0.1715, 0.2783]], "relaxed_in": "r²SCAN+rVV10", "starting_structure": "a calculated one from the Materials Project"}, "values": {"filled_shells": {"Cd 4d": {"electrons_per_atom": 9.9, "centre_eV": -5.83, "lower_mark_eV": -6.6, "upper_mark_eV": -4.0}, "N 2p": {"electrons_per_atom": 1.8, "centre_eV": -7.84, "lower_mark_eV": -8.3, "upper_mark_eV": -7.1}, "H 1s": {"electrons_per_atom": 0.3, "centre_eV": -6.34, "lower_mark_eV": -8.0, "upper_mark_eV": -3.6}, "O 2p": {"electrons_per_atom": 4.8, "centre_eV": -3.2, "lower_mark_eV": -7.8, "upper_mark_eV": -0.5}}, "shares_within_0.3_eV_of_the_valence_band_top_percent": {"O 2p": 93, "Cd 4d": 6, "the rest": 1}, "shares_within_0.3_eV_of_the_conduction_band_bottom_percent": {"O 2p": 56, "N 2p": 37, "H 1s": 1, "the rest": 6}, "shares_of_the_highest_filled_state_percent": {"O 2p": 84, "Cd 4d": 13, "the rest": 3}, "shares_of_the_lowest_empty_state_percent": {"O 2p": 55, "N 2p": 36, "H 1s": 1, "the rest": 7}}, "ground_state": {"method": "r²SCAN+rVV10", "program": "our DFT code", "energy_above_hull_meV_per_atom": 0, "magnetic_order": "none"}, "notes_on_the_results": {"notes": ["The remaining notes are on the crystal's structure and ground state.", "The crystal's relaxation moved far from the starting structure."]}, "run_times": {"this_property": ["Our DFT code, r²SCAN+rVV10 single point with density of states (80 atoms, 36 k-points, 280-point k-mesh for the density of states): 2.7 min on 16 vCPUs (AMD EPYC)."]}}